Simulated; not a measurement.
{"formula": "VW6Cr", "space_group": "Cmmm", "property": "orbital make-up of the electronic states", "method": {"name": "r²SCAN, with Löwdin's projections of the states", "program": "our DFT code", "known_error": "In our tests on 61 crystals, our DFT code and VASP agreed within 0.05 eV on a centre and 1 point on a share nine times in ten, but another choice of orbitals often changes a share by 10 to 60% of itself, and typically moves a centre by 0.1 eV, or by 0.3 for an early metal's d and 0.7 for a metal's p."}, "notes": ["Our DFT code projects the states on free atoms' orbitals, made orthogonal by Löwdin's method, and our own script averages over energy, so counts and shares are approximate.", "A shell's centre is the mean energy of the middle 80% of its filled states, over all its element's atoms, and its marks are the means around their 10% and 90% points. Its count includes its share of the bonds, so a formally empty shell has one too.", "Energies are from the Fermi level, and states are counted down to −17 eV. A shell may have gaps between its marks, so its centre is a mean and needn't be a level. Weight in a distant band can pull a mark far out, and the centre too.", "Densities of states are of both spins, and are converged to about 5%, except beside narrow peaks and in dips. Those at the Fermi level are averaged over about 0.1 eV, so beside a steep edge they take in its tail.", "The rest of the states lies in shells that aren't named, such as most elements' outer s, or in no orbital, as between the atoms. Most metals' empty p shells aren't projected on, so their neighbours' counts and shares take in part of that weight.", "These states are calculated without spin–orbit coupling, which would split W 5d.", "The remaining notes are on the crystal's structure and ground state.", "r²SCAN puts the magnetic metals Cr, Fe and Co too low in energy beside many of their compounds, so one that has been made can seem unstable, most of all where that element is among its competing phases."], "values": {"filled_shells": {"V 3d": {"electrons_per_atom": 3.9, "centre_eV": -1.95, "lower_mark_eV": -4.3, "upper_mark_eV": -0.7}, "W 5d": {"electrons_per_atom": 4.9, "centre_eV": -3.0, "lower_mark_eV": -5.1, "upper_mark_eV": -1.2}, "Cr 3d": {"electrons_per_atom": 5.1, "centre_eV": -2.11, "lower_mark_eV": -4.3, "upper_mark_eV": -0.8}}, "states_at_the_fermi_level_per_eV_per_atom": 0.43, "mean_states_per_eV_per_atom_in_ranges_from_the_fermi_level": {"−1.5 to 0 eV": 0.79, "−0.3 to 0 eV": 0.38, "0 to 0.3 eV": 0.52, "0 to 1.5 eV": 0.81}, "shares_at_the_fermi_level_percent": {"W 5d": 47, "Cr 3d": 19, "V 3d": 18, "the rest": 16}, "states_at_the_fermi_level_per_eV_per_atom_of_its_element": {"V 3d": 0.64, "W 5d": 0.27, "Cr 3d": 0.64}}, "structure": {"cell": {"a": 6.233, "b": 8.793, "c": 4.398}, "sites": [["V", "2a", 0, 0, 0], ["W", "4e", 0.25, 0.25, 0], ["W", "4h", 0.2516, 0, 0.5], ["W", "4j", 0, 0.2494, 0.5], ["Cr", "2b", 0.5, 0, 0]], "relaxed_in": "r²SCAN", "starting_structure": "a calculated one from the Alexandria database"}, "ground_state": {"method": "r²SCAN", "program": "our DFT code", "energy_above_hull_meV_per_atom": 76, "magnetic_order": "none"}, "notes_on_the_results": {"notes": ["Within 1.5 eV of the Fermi level the density of states, per eV and atom and averaged over about 0.1 eV, is highest (1.44) at −1.30 eV. Within 1.5 eV of the Fermi level it is lowest (0.34) at −0.30 eV."]}, "run_times": {"this_property": ["Our DFT code, r²SCAN single point with density of states (8 atoms, 392 k-points, 2,535-point k-mesh for the density of states): 25 s on 16 vCPUs (AMD EPYC)."]}}